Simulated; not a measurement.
{"material": "amorphous Ge₁₈As₁₁Te₅₃Se₁₈", "family": "selector and phase-change alloys", "design": {"base": "Te", "second": "Ge", "second_percent": 18, "third": "As", "third_percent": 11, "fourth": "Se", "fourth_percent": 18}, "nominal_atomic_percent": {"As": 11.0, "Ge": 18.0, "Se": 18.0, "Te": 53.0}, "method": "One cell of this glass, which learned potentials quenched from the melt and DFT then relaxed. One cell's values scatter about the glass's. The melts were cooled under a load, which was chosen to bring six trial glasses near their measured densities. So fast a quench leaves more disorder than a real glass has, and the composition may really crystallise or unmix. VASP then calculated the cells in r²SCAN+rVV10 at one k-point, without spin. A cell counts as relaxed if no force is over 0.15 eV/Å. A learned potential proposes how the ions follow a strain or a field, and directions in which it slides are pinned. That can leave one cell's modulus a fifth too high. The moduli are Voigt's averages, an upper bound. Neighbours are counted within 0.4 Å of the sum of their covalent radii but not across four-membered rings, and their means are over the atoms. The mean bond length averages each kind of bond's median. The formation energy is from the elements' crystals and molecules, whose runs had their own cutoff and k-meshes, with no correction. The electrons' responses are plain r²SCAN's. The spectrum is of independent electrons on a finer mesh, with the empty bands raised by HSE06's shift. Tauc's line is fitted where α is 100,000 to 400,000 per cm. The index is at 1550 nm, from that spectrum alone. The index leaves out the defects' absorption, below the Tauc gap or under 0.25 eV in r²SCAN. A nearly gapless cell's index can be a fifth from the others'.", "check_against_measurements": {"summary": "Against measurements on chalcogenide films and glasses, this method's mean error, and its root-mean-square error in a change, were: density 3% low and 4% (32 cases, and 1 with no value); Young's modulus 14% low and 20% (32 cases); index 7% high and 11% (18 cases); dielectric constant κ 4% high and 24% (8 cases, and 2 with no value); Tauc gap 22% low and 29% (27 cases). Over amorphous materials of all sorts, they were 1% high and 2% for 50 bond lengths, and 1% high and 13% for 53 coordination numbers. Between like materials the Tauc gap did no better than predicting no change. There were too few cases to judge dielectric constant κ. No formation energy or thermal conductivity was compared.", "properties": {"density": {"bar": "met", "least_change_taken_as_resolved": "10%"}, "Young's modulus": {"bar": "missed, with an error in a change of 20%, against a bar of 13% and 44% for predicting no change", "least_change_taken_as_resolved": "22%"}, "refractive index": {"bar": "missed, with an error in a change of 11%, against a bar of 3.5% and 22% for predicting no change", "least_change_taken_as_resolved": "13%"}, "mean bond length": {"bar": "missed, with an error in a change of 2.7% among films, against a bar of 2% and 22% for predicting no change", "least_change_taken_as_resolved": "4%"}, "mean coordination number": {"bar": "missed, with an error in a change of 13% (15% among films), against a bar of 10% and 69% for predicting no change", "least_change_taken_as_resolved": "17%"}}, "failed": {"Tauc gap, between like materials": "an error in a change of 29%, against a bar of 9% and 24% for predicting no change"}}, "atoms_in_the_cell": {"As": 10, "Ge": 18, "Se": 18, "Te": 52}, "density_g_per_cm3": 5.079, "youngs_modulus_gpa": 16.925, "mean_coordination": 2.469, "mean_bond_length_angstrom": 2.591, "formation_energy_ev_per_atom": 0.003, "static_dielectric_constant": 16.282, "refractive_index": 3.457, "tauc_gap_ev": 0.943, "bulk_modulus_gpa": 14.429, "shear_modulus_gpa": 6.487, "electronic_dielectric_constant": 10.843, "hse06_gap_between_levels_at_gamma_ev": 1.306, "failures": [], "structure_from_the_learned_potential": {"cubic_cell_side_angstrom": 14.842, "positions_angstrom": {"As": [[11.52, 14.471, 6.735], [1.675, 2.963, 9.189], [1.458, 5.414, 8.759], [1.687, 8.388, 11.253], [10.947, 0.433, 4.461], [2.668, 2.615, 14.571], [4.791, 12.264, 11.858], [6.639, 7.448, 14.617], [8.785, 14.096, 9.697], [5.469, 8.831, 9.303]], "Ge": [[0.056, 10.204, 6.839], [2.016, 13.243, 7.758], [6.667, 12.284, 3.169], [4.456, 0.716, 10.205], [8.2, 7.449, 3.742], [13.668, 6.642, 5.986], [7.055, 1.343, 3.737], [3.914, 2.868, 2.818], [3.145, 11.047, 5.056], [12.824, 8.219, 1.134], [10.766, 7.155, 3.307], [2.162, 10.604, 13.802], [0.841, 2.278, 1.42], [7.194, 5.278, 11.095], [5.946, 4.636, 2.236], [2.315, 7.522, 5.917], [14.216, 5.212, 14.396], [0.585, 2.946, 11.43]], "Se": [[2.746, 8.312, 13.454], [3.997, 12.091, 14.145], [3.735, 11.649, 7.289], [14.235, 4.936, 7.591], [0.053, 7.042, 0.912], [1.6, 8.7, 7.841], [14.736, 12.125, 8.229], [7.84, 6.256, 1.481], [0.56, 7.026, 4.429], [1.582, 3.104, 3.526], [5.01, 1.956, 4.758], [13.606, 3.223, 0.719], [11.016, 6.711, 0.918], [12.371, 8.957, 3.358], [7.49, 10.233, 3.858], [0.757, 11.03, 4.706], [3.865, 8.817, 4.644], [12.236, 5.554, 13.076]], "Te": [[10.514, 12.017, 6.689], [8.805, 10.038, 1.01], [6.884, 10.778, 12.501], [10.578, 12.168, 9.426], [12.827, 2.617, 11.399], [4.827, 8.624, 1.271], [0.666, 14.452, 1.424], [3.416, 5.424, 6.957], [1.959, 0.277, 5.959], [5.6, 0.46, 7.911], [7.248, 5.187, 4.977], [13.227, 1.814, 4.536], [9.086, 8.68, 6.773], [1.44, 5.012, 12.802], [8.937, 3.08, 4.35], [1.478, 0.968, 12.923], [7.529, 4.001, 8.841], [7.712, 12.658, 0.764], [10.281, 13.199, 13.007], [5.096, 6.836, 10.967], [4.013, 12.503, 3.08], [7.722, 10.05, 9.98], [7.738, 13.977, 4.888], [14.416, 14.196, 4.94], [11.869, 5.236, 4.753], [5.036, 5.149, 14.376], [11.679, 13.082, 3.154], [12.941, 10.408, 14.552], [6.661, 3.455, 12.876], [3.847, 0.698, 1.202], [12.78, 14.336, 0.985], [3.987, 3.271, 10.413], [6.355, 8.24, 6.903], [0.748, 10.842, 1.08], [6.685, 12.842, 8.596], [10.261, 9.908, 13.415], [13.018, 13.381, 12.43], [13.161, 5.943, 10.682], [13.913, 8.551, 11.13], [5.816, 14.683, 12.231], [10.141, 4.807, 8.67], [1.31, 10.997, 11.364], [7.003, 1.188, 1.082], [9.78, 1.843, 0.866], [9.716, 1.169, 13.067], [9.147, 6.506, 12.177], [9.471, 0.925, 7.78], [3.783, 6.286, 2.348], [2.201, 14.248, 10.173], [12.927, 0.147, 10.206], [9.608, 7.432, 9.421], [12.642, 8.896, 6.91]]}}, "structure_relaxed_by_dft": {"cubic_cell_side_angstrom": 14.898, "positions_angstrom": {"As": [[11.951, 14.861, 6.925], [1.298, 3.042, 9.407], [1.164, 5.48, 8.862], [1.989, 8.134, 11.13], [11.021, 0.86, 4.778], [2.649, 2.627, 14.412], [4.917, 12.509, 11.929], [7.101, 6.397, 14.5], [8.723, 14.017, 10.043], [5.622, 9.07, 9.74]], "Ge": [[0.104, 10.28, 6.68], [2.113, 13.294, 7.729], [6.691, 12.272, 3.346], [4.287, 0.746, 10.194], [7.908, 8.444, 2.838], [13.614, 6.755, 6.122], [7.105, 1.236, 3.964], [4.226, 2.696, 2.749], [3.179, 10.891, 4.976], [12.744, 8.296, 1.187], [10.625, 7.75, 3.545], [2.139, 10.726, 13.311], [0.972, 2.544, 1.369], [7.263, 5.432, 10.625], [5.724, 4.749, 2.602], [2.271, 7.443, 5.934], [14.292, 5.485, 14.609], [0.297, 3.11, 11.692]], "Se": [[2.744, 8.394, 13.415], [3.796, 12.273, 14.074], [3.818, 11.704, 7.13], [14.068, 4.937, 7.617], [0.049, 7.373, 0.964], [1.625, 8.784, 7.776], [14.799, 12.294, 7.931], [7.831, 5.177, 1.54], [0.426, 7.026, 4.498], [2.077, 3.669, 3.209], [4.867, 1.497, 4.686], [13.762, 3.614, 1.109], [11.067, 6.642, 1.351], [12.559, 9.3, 3.31], [7.409, 10.309, 4.43], [0.842, 10.971, 4.507], [3.889, 8.622, 4.626], [12.314, 5.888, 13.321]], "Te": [[10.992, 12.405, 6.94], [9.252, 10.299, 1.286], [7.095, 11.145, 12.735], [10.755, 12.342, 9.69], [12.606, 2.809, 11.96], [5.624, 8.306, 0.836], [0.721, 14.814, 1.804], [3.224, 5.335, 7.126], [1.82, 0.492, 6.226], [5.498, 0.27, 7.97], [6.462, 5.121, 5.083], [13.325, 2.098, 4.601], [9.004, 8.799, 7.203], [1.419, 5.093, 13.041], [8.552, 3.284, 4.796], [1.248, 0.983, 12.946], [7.198, 4.047, 8.429], [7.761, 12.778, 0.996], [10.709, 13.004, 13.254], [5.374, 7.024, 11.373], [4.09, 12.293, 2.991], [7.962, 10.124, 10.284], [7.851, 13.914, 5.057], [14.265, 14.424, 5.233], [11.592, 5.589, 5.018], [5.2, 4.647, 13.946], [11.582, 13.54, 3.355], [12.449, 9.971, 14.066], [7.28, 3.541, 12.463], [3.887, 0.746, 1.057], [12.972, 14.34, 1.148], [3.718, 3.31, 10.334], [6.329, 8.203, 7.357], [0.093, 11.357, 14.753], [6.697, 12.763, 8.85], [9.558, 9.121, 13.724], [13.39, 13.504, 12.481], [13.263, 6.191, 10.918], [14.348, 8.7, 10.987], [5.717, 0.1, 12.271], [9.667, 3.134, 9.42], [2.208, 10.735, 10.699], [7.197, 1.152, 1.305], [9.909, 1.779, 0.933], [9.667, 0.678, 13.316], [9.664, 6.411, 10.767], [9.269, 0.743, 8.033], [3.847, 6.389, 1.764], [2.11, 14.188, 10.209], [12.83, 0.482, 10.498], [10.266, 6.459, 7.983], [12.727, 9.055, 7.04]]}}, "run_times": ["melt and quench on a learned NEP in LAMMPS, and an anneal on PET-MAD-S 1.6, 6 runs (98 to 102 atoms): 779 to 1,312 s each on 4 vCPUs (AMD EPYC).", "r²SCAN+rVV10 relaxation in VASP, 6 runs (98 to 102 atoms): 653 to 2,266 s each on 16 vCPUs (AMD EPYC, Intel Xeon).", "r²SCAN response to a field in VASP, with no result, 2 runs: 5,026 to 12,415 s each on 16 vCPUs (AMD EPYC, Intel Xeon).", "r²SCAN+rVV10 elastic constants in VASP, 6 runs (98 to 102 atoms): 843 to 1,527 s each on 16 vCPUs (AMD EPYC, Intel Xeon).", "HSE06 levels in VASP, 4 runs (98 to 102 atoms): 166 to 310 s each on 16 vCPUs (AMD EPYC, Intel Xeon).", "r²SCAN optical spectrum in VASP, 4 runs (98 to 102 atoms): 466 to 955 s each on 16 vCPUs (AMD EPYC, Intel Xeon).", "r²SCAN response to a field in VASP, 2 runs (98 to 102 atoms): 1,123 to 3,655 s each on 16 vCPUs (AMD EPYC, Intel Xeon).", "r²SCAN+rVV10 force constants in VASP, 2 runs (98 to 102 atoms): 541 to 807 s each on 16 vCPUs (AMD EPYC, Intel Xeon)."]}